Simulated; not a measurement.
{"formula": "Ca7NbSi2N9", "space_group": "P2_1/m", "property": "surface energy and band edges", "of": {"face": "(0 1 0)", "termination": "half a plane of Ca, with Ca at 1.32 Å, half a plane of Ca at 1.54 Å and 2 N at 1.76 Å beneath it as cut"}, "method": {"name": "r²SCAN on a slab, with HSE06 for the band edges that are marked so", "program": "dft", "known_error": "In our tests on ten faces, ionisation energies were on average 0.4 eV off in HSE06 and 0.8 in r²SCAN, and up to 1.1 and 1.7 too low (MgO), and seven faces' affinities 0.3 and 0.4 eV off on average, and up to 0.9 and 1.2; the surface energy is untested."}, "notes": ["The band edges are the crystal's own, and leave out the face's states in the gap.", "The cut isn't flat, but goes round some atoms.", "The cut breaks 29.7 Ca–N (2.45 to 2.76 Å) bonds per nm², for the two new faces together.", "The slab is bare and stoichiometric. A learned potential (PET-OMat) chose its cut and starting positions, from which r²SCAN relaxed it, with its middle held. A reconstruction may have been missed.", "The remaining notes are on the crystal's structure and ground state.", "The gap in r²SCAN is typically 20 to 30% too narrow, by our tests."], "caution": "Some of these results are doubtful; see the notes after them.", "values": {"surface_energy_J_per_m2": 1.7, "ionisation_energy_eV": 1.61, "electron_affinity_eV": -0.8, "ionisation_energy_hse06_eV": 1.84, "electron_affinity_hse06_eV": -1.32, "gap_at_face_eV": 0.34, "empty_surface_states_below_conduction_bottom_eV": 2.07, "tensile_surface_stress_averaged_over_directions_N_per_m": -0.2, "outer_atoms_move_out_from_slab_middle_A": {"Ca": -0.43}}, "structure": {"cell": {"a": 6.022, "b": 9.885, "c": 8.964, "beta": 92}, "sites": [["Ca", "2e", 0.0902, 0.25, 0.1987], ["Ca", "4f", 0.0691, 0.5781, 0.1691], ["Ca", "4f", 0.2488, 0.078, 0.5049], ["Ca", "4f", 0.4321, 0.5558, 0.8336], ["Nb", "2e", 0.7204, 0.25, 0.438], ["Si", "2e", 0.324, 0.25, 0.938], ["Si", "2e", 0.5411, 0.25, 0.7223], ["N", "2e", 0.2467, 0.25, 0.7412], ["N", "2e", 0.4431, 0.25, 0.3332], ["N", "2e", 0.62, 0.25, 0.9158], ["N", "4f", 0.1155, 0.5986, 0.6575], ["N", "4f", 0.2327, 0.1007, 0.0181], ["N", "4f", 0.3664, 0.6098, 0.3695]], "relaxed_in": "r²SCAN", "starting_structure": "a calculated one from the Materials Project", "slab": {"atoms": 114, "thickness_A": 29.7, "surface_cell": {"a": 6.02, "b": 8.96, "gamma": 92.0}}}, "ground_state": {"method": "r²SCAN", "program": "dft", "energy_above_hull_meV_per_atom": 0, "magnetic_order": "none"}, "notes_on_the_results": {"notes": ["The ionisation energy lies outside the usual range, so it may be wrong.", "The lowest of the face's empty states lies only 1.28 eV under the vacuum level, and so may reach well outside the face.", "Another cut of this face gives 1.53 J/m²."]}, "run_times": {"this_property": ["The learned potential PET-OMat, first guess at the structure, which DFT may not use (38 atoms): 13 s on 4 vCPUs (AMD EPYC).", "The learned potential PET-OMat, screening and relaxations of candidate slabs, 4 runs: from 90 s (at most 128 atoms, 1 face) to 12 min (at most 128 atoms, 13 faces) on 16 vCPUs (AMD EPYC), summing to 23 min.", "r²SCAN relaxation in a fixed cell, 8 runs (cell with vacuum): from 26 s (76 atoms, 6 k-points, 8 steps) to 2.9 min (190 atoms, 4 k-points, 6 steps) on 16 vCPUs (AMD EPYC), summing to 12 min.", "r²SCAN single point, 15 runs: from 12 s (38 atoms, 30 k-points) to 1.9 min (190 atoms, 6 k-points, cell with vacuum) on 16 vCPUs (AMD EPYC), summing to 12 min.", "r²SCAN single point (38 atoms, 24 k-points): 36 s on 4 vCPUs (AMD EPYC).", "r²SCAN single point with band energies, 5 runs: from 11 s (38 atoms, 24 k-points, bands at 1 k-point) to 4.2 min (190 atoms, 4 k-points, bands at 14 k-points, cell with vacuum) on 16 vCPUs (AMD EPYC), summing to 14 min.", "r²SCAN single point with band energies (38 atoms, 16 k-points, bands at 1 k-point): 25 s on 4 vCPUs (AMD EPYC).", "HSE06 single point with band energies (38 atoms, 24 k-points, bands at 2 k-points): 44 s on 32 vCPUs (AMD EPYC).", "HSE06 single point, 4 runs (cell with vacuum): from 89 s (76 atoms, 4 k-points) to 5.3 min (114 atoms, 4 k-points) on 16 vCPUs (AMD EPYC), summing to 13 min.", "Together these used 20 vCPU-hours.", "These runs were for 4 cuts of its faces together."]}}